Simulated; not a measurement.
{"formula": "Ag5Au2Zn5", "space_group": "C2/m", "property": "orbital make-up of the electronic states", "method": {"name": "r²SCAN, with Löwdin's projections of the states", "program": "our DFT code", "known_error": "In our tests on 61 crystals, our DFT code and VASP agreed within 0.05 eV on a centre and 1 point on a share nine times in ten, but another choice of orbitals often changes a share by 10 to 60% of itself, and typically moves a centre by 0.1 eV, or by 0.3 for an early metal's d and 0.7 for a metal's p."}, "notes": ["Our DFT code projects the states on free atoms' orbitals, made orthogonal by Löwdin's method, and our own script averages over energy, so counts and shares are approximate.", "A shell's centre is the mean energy of the middle 80% of its filled states, over all its element's atoms, and its marks are the means around their 10% and 90% points. Its count includes its share of the bonds, so a formally empty shell has one too.", "In our tests against measurement (in arXiv:1505.05245 and arXiv:2007.11150), r²SCAN put the d states of Zn and Cd 1.6 to 3.2 eV too high.", "Energies are from the Fermi level, and states are counted down to −12 eV, or −17 for Zn 3d. A shell may have gaps between its marks, so its centre is a mean and needn't be a level. Weight in a distant band can pull a mark far out, and the centre too.", "Densities of states are of both spins, and are converged to about 5%, except beside narrow peaks and in dips. Those at the Fermi level are averaged over about 0.1 eV, so beside a steep edge they take in its tail.", "These states are calculated without spin–orbit coupling, which would split Au 5d."], "caution": "Some of these results are doubtful; see the notes after them.", "structure": {"cell": {"a": 13.222, "b": 4.487, "c": 7.691, "beta": 122.97}, "sites": [["Ag", "2a", 0, 0, 0], ["Ag", "4i", 0.0819, 0, 0.4262], ["Ag", "4i", 0.1787, 0, 0.862], ["Au", "4i", 0.3426, 0, 0.7083], ["Zn", "2d", 0, 0.5, 0.5], ["Zn", "4i", 0.2618, 0, 0.2881], ["Zn", "4i", 0.4231, 0, 0.1094]], "relaxed_in": "r²SCAN", "starting_structure": "a calculated one from the Alexandria database"}, "values": {"filled_shells": {"Ag 4d": {"electrons_per_atom": 9.9, "centre_eV": -5.12, "lower_mark_eV": -6.6, "upper_mark_eV": -3.8}, "Au 5d": {"electrons_per_atom": 9.8, "centre_eV": -4.93, "lower_mark_eV": -6.8, "upper_mark_eV": -3.6}, "Zn 3d": {"electrons_per_atom": 10.0, "centre_eV": -7.78, "lower_mark_eV": -8.2, "upper_mark_eV": -6.9}}, "states_at_the_fermi_level_per_eV_per_atom": 0.24, "mean_states_per_eV_per_atom_in_ranges_from_the_fermi_level": {"−1.5 to 0 eV": 0.27, "−0.3 to 0 eV": 0.25, "0 to 0.3 eV": 0.23, "0 to 1.5 eV": 0.22}, "shares_at_the_fermi_level_percent": {"Ag 4d": 6, "Au 5d": 4, "Zn 3d": 1, "the rest": 89}, "states_at_the_fermi_level_per_eV_per_atom_of_its_element": {"Ag 4d": 0.035, "Au 5d": 0.055, "Zn 3d": 0.005}}, "ground_state": {"method": "r²SCAN", "program": "our DFT code", "energy_above_hull_meV_per_atom": 25, "magnetic_order": "none"}, "notes_on_the_results": {"notes": ["Within 1.5 eV of the Fermi level the density of states, per eV and atom and averaged over about 0.1 eV, is highest (0.29) at the lower end of that range. Within 1.5 eV of the Fermi level it is lowest (0.20) at the upper end of that range.", "The rest of the states lies in shells that aren't named, such as most elements' outer s, or in no orbital, as between the atoms. At the Fermi level it is so large that the named shells are a poor description. Most metals' empty p shells aren't projected on, so their neighbours' counts and shares take in part of that weight."]}, "run_times": {"this_property": ["Our DFT code, r²SCAN single point with density of states (12 atoms, 9×9×9 k-mesh, 17×17×17 k-mesh for the density of states): 3.4 min on 16 vCPUs (Intel Xeon)."]}}